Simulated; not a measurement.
{"material": "rutile TiO₂ with 2 La for Ti and 1 O vacancy in 16 formula units, in the lowest arrangement found, stress-free", "wanted": "its energy against competing phases", "series": ["rutile TiO₂ with 2 M for Ti and 1 O vacancy in 16 formula units, in the lowest arrangement found, stress-free: M changes", "rutile TiO₂ with n times 2 La for Ti and 1 O vacancy, in the lowest arrangement found, stress-free: the share changes", "rutile TiO₂ with 2 La for Ti in 16 formula units, made neutral, in the lowest arrangement found, stress-free: what makes it neutral changes"], "method": "Plane-wave PAW DFT in VASP 6.6.1 (a patched build, r10 and r13), at 0 K and without spin, in a neutral periodic cell, Ti₁₄La₂O₃₁. It has a cutoff of 600 eV, mostly the GW potentials, a correction for Pulay stress, and 8 k-points, moved a quarter of a step off Γ. The learned potential PET-MAD relaxed all 44 distinct arrangements of the added and missing atoms. It then searched for distortions from 218 shaken starts, and PBEsol relaxed its lowest 6 minima and went on from the lowest. The arrangements had two searches, of which the second and longer favoured symmetric ones, and replaced the first only if PBEsol put it 3 meV per formula unit lower. As the cell repeats, its added La atoms form endless rows of sites under 4.7 Å apart, with the arrangement that is lowest in PBEsol. Each functional relaxed the atoms and the lattice itself, and went on downhill wherever a vibration at Γ was unstable, alone or with a strain, whose stiffness was taken from the learned potential. So only distortions with this cell's period were tried. PBEsol then relaxed the cell again from each minimum of a later search that had been lower, though by under 3 meV per formula unit. Its lowest may have another arrangement of the atoms, and the other functionals went on from that one. PBEsol had put 3 other forms of the rutile cell, with up to 2.8% less volume, within 19 meV per formula unit of its own, so r²SCAN+rVV10 and the LDA then relaxed them too. Since the functionals then had different forms of the rutile cell, PBEsol relaxed another functional's form too. That gave no minimum of this phase over 0.5 meV per formula unit below the one that each functional already had, which may be such a form itself. Each functional's values are for the lowest minimum of this phase that it reached, to within 0.5 meV per formula unit, and any force constants that it takes from PBEsol are for PBEsol's own relaxation of that form or of its start. Each other phase has its own search and relaxations, in a cell and on a k-mesh of its own. The α-PbO₂-type and brookite cells had no test of their vibrations in DFT. HSE06's energies are for the r²SCAN+rVV10 structures, as PBEsol's on a fine k-mesh plus the hybrid's change from it on a coarse one. For the rutile cell it has the lower of two: on the form that r²SCAN+rVV10 kept, and on that functional's relaxation of the one that PBEsol had chosen.", "definitions": "A formula unit is that of the undoped host, TiO₂, with its share of any added or missing atoms. Energies have no zero-point or thermal part, and no surfaces. A cell's framework is the bonds of the cations on Ti's sites, up to 1.3 times each one's mean length. The cell counts as its phase while it keeps most of the ideal framework's bonds, gains few others, and keeps roughly its shape, so it may be tilted, distorted, or rebuilt around a dopant. Coordinations are Hoppe's effective ones.", "known_errors": ["Against measurements, where the first method is judged by marks that were set beforehand.", "The enthalpy from undoped rutile to anatase, brookite and α-PbO₂-type TiO₂, in r²SCAN+rVV10, PBEsol, the LDA and HSE06: 3 changes are off by 169%, 287%, 240% and 305% of their mean size (mark 50%); the sign is right in 0, 0, 0 and 0 of 3 (mark 100%). That misses.", "Every method here puts undoped anatase, brookite and α-PbO₂-type TiO₂ below rutile, though all three are measured to lie above it.", "In four cases, finer k-meshes moved these energies by up to 1.5 meV per formula unit (6% of that difference), and HSE06's by up to 4 meV (1% of that one).", "A doped cell is one arrangement, and not an average over them. So the arrangement, and the cell's shape, can decide the sign of a change, and of a trend with the share.", "The learned potential slightly favours polar forms. Of the first 135 cells that were searched again from another seed, two ended lower, by 1 and 4 meV per formula unit. "], "doubts": ["Some of these results are doubtful; see the notes after them."], "the anatase phase's energy over the rutile one's, in meV per formula unit": {"r²SCAN+rVV10": -26.9, "PBEsol": -64.1, "LDA": -55.5, "HSE06": -79.9, "methods_agree_on_the_sign": "yes"}, "the α-PbO₂-type phase's energy over the rutile one's, in meV per formula unit": {"r²SCAN+rVV10": -132.4, "PBEsol": -112.9, "LDA": -136.1, "HSE06": -103.1, "methods_agree_on_the_sign": "yes"}, "the brookite phase's energy over the rutile one's, in meV per formula unit": {"r²SCAN+rVV10": -51.3, "PBEsol": -64.9, "LDA": -73.6, "HSE06": -58.0, "methods_agree_on_the_sign": "yes"}, "changes": {"from": "rutile TiO₂, stress-free", "the anatase phase's energy over the rutile one's, in meV per formula unit": {"r²SCAN+rVV10": -22.6, "PBEsol": -1.3, "LDA": -20.9, "HSE06": 11.4, "methods_agree_on_the_sign": "no"}, "the α-PbO₂-type phase's energy over the rutile one's, in meV per formula unit": {"r²SCAN+rVV10": -105.8, "PBEsol": -90.5, "LDA": -107.6, "HSE06": -96.9, "methods_agree_on_the_sign": "yes"}, "the brookite phase's energy over the rutile one's, in meV per formula unit": {"r²SCAN+rVV10": -35.6, "PBEsol": -23.6, "LDA": -42.2, "HSE06": -17.2, "methods_agree_on_the_sign": "yes"}}, "each_phase_in_r²SCAN+rVV10": {"rutile": {"space_group": "P1", "a_b_c_A": [4.579, 4.62, 3.131], "volume_per_formula_unit_A3": 33.02, "mean_bond_A_and_coordination": {"Ti": [1.919, 5.1], "La": [2.409, 6.0]}, "framework's_bonds": {"ideal": 93, "lost": 3, "new": 5}, "largest_shift_from_an_ideal_site_A": 1.07, "HSE06_gap_eV": 3.89}, "anatase": {"space_group": "P1", "a_b_c_A": [3.845, 3.783, 9.714], "volume_per_formula_unit_A3": 35.32, "mean_bond_A_and_coordination": {"Ti": [1.938, 5.6], "La": [2.368, 5.7]}, "framework's_bonds": {"ideal": 93, "lost": 0, "new": 5}, "largest_shift_from_an_ideal_site_A": 1.59, "HSE06_gap_eV": 3.67}, "α-PbO₂-type": {"space_group": "P1", "a_b_c_A": [4.759, 5.377, 5.069], "volume_per_formula_unit_A3": 32.35, "mean_bond_A_and_coordination": {"Ti": [1.925, 5.2], "La": [2.467, 7.2]}, "framework's_bonds": {"ideal": 93, "lost": 3, "new": 8}, "largest_shift_from_an_ideal_site_A": 1.11, "HSE06_gap_eV": 4.17}, "brookite": {"space_group": "P1", "a_b_c_A": [9.589, 5.392, 5.216], "volume_per_formula_unit_A3": 33.7, "mean_bond_A_and_coordination": {"Ti": [1.933, 5.4], "La": [2.413, 6.4]}, "framework's_bonds": {"ideal": 93, "lost": 0, "new": 4}, "largest_shift_from_an_ideal_site_A": 1.19, "HSE06_gap_eV": 4.1}}, "notes_on_the_results": {"doubts": ["The rutile cell ends in another form in PBEsol than in r²SCAN+rVV10 and the LDA, so their values are for different structures, in which some distances differ by about 1.1 Å or more, even at one volume.", "The rutile cell is partly rebuilt, since in r²SCAN+rVV10 and the LDA its framework has 5 bonds that the ideal phase lacks.", "The rutile cell is partly rebuilt, since in PBEsol its framework has 2 bonds that the ideal phase lacks.", "The anatase cell is partly rebuilt, since its framework has 5 bonds that the ideal phase lacks.", "The α-PbO₂-type cell may be better seen as another phase, since in r²SCAN+rVV10 1 of its Ti's octahedra has twisted into a trigonal prism.", "The α-PbO₂-type cell is partly rebuilt, since its framework has 8 bonds that the ideal phase lacks.", "The brookite cell is partly rebuilt, since its framework has 4 bonds that the ideal phase lacks.", "HSE06's energy for the rutile cell isn't for the form that r²SCAN+rVV10 kept, but for another of that functional's relaxed forms, which HSE06 puts 19 meV per formula unit lower."]}, "run_times": ["a search with the learned potential PET-MAD, 4 runs (47 atoms): 405 to 659 s each on 16 vCPUs (AMD EPYC).", "a search with the learned potential PET-MAD, 4 runs (47 atoms): 459 to 741 s each on 32 vCPUs (AMD EPYC, Intel Xeon).", "PBEsol relaxation in VASP, 28 runs (47 atoms): 144 to 1,340 s each on 32 vCPUs (AMD EPYC, Intel Xeon).", "PBEsol forces on displaced atoms in VASP, 80 runs (47 atoms): 1,269 to 4,094 s each on 32 vCPUs (AMD EPYC, Intel Xeon).", "r²SCAN+rVV10 relaxation in VASP, 16 runs (47 atoms): 474 to 2,663 s each on 32 vCPUs (AMD EPYC, Intel Xeon).", "PBEsol permittivity and Born charges by perturbation theory in VASP, 6 runs (47 atoms): 2,180 to 7,343 s each on 32 vCPUs (AMD EPYC, Intel Xeon).", "r²SCAN+rVV10 forces on displaced atoms in VASP, 52 runs (47 atoms): 916 to 3,153 s each on 32 vCPUs (AMD EPYC, Intel Xeon).", "LDA relaxation in VASP, 14 runs (47 atoms): 233 to 1,353 s each on 32 vCPUs (AMD EPYC, Intel Xeon).", "LDA forces on displaced atoms in VASP, 21 runs (47 atoms): 143 to 3,854 s each on 32 vCPUs (AMD EPYC, Intel Xeon).", "r²SCAN+rVV10 relaxation under constant forces in VASP, 7 runs (47 atoms): 1,551 to 3,124 s each on 32 vCPUs (AMD EPYC, Intel Xeon).", "PBEsol relaxation under constant forces in VASP, 5 runs (47 atoms): 464 to 1,267 s each on 32 vCPUs (AMD EPYC, Intel Xeon).", "LDA permittivity and Born charges by perturbation theory in VASP, 2 runs (47 atoms): 3,116 to 6,698 s each on 32 vCPUs (AMD EPYC, Intel Xeon).", "LDA relaxation under constant forces in VASP, 4 runs (47 atoms): 383 to 1,219 s each on 32 vCPUs (AMD EPYC, Intel Xeon).", "r²SCAN+rVV10 levels on a fine mesh in VASP (47 atoms): 1,418 s on 32 vCPUs (AMD EPYC).", "PBEsol levels on a fine mesh in VASP, 6 runs (47 atoms): 716 to 1,717 s each on 32 vCPUs (AMD EPYC, Intel Xeon).", "LDA levels on a fine mesh in VASP (47 atoms): 515 s on 32 vCPUs (Intel Xeon).", "HSE06 single point in VASP, 5 runs (47 atoms): 1,161 to 1,556 s each on 32 vCPUs (AMD EPYC, Intel Xeon).", "dielectric-dependent hybrid single point in VASP (47 atoms): 1,760 s on 32 vCPUs (Intel Xeon)."]}